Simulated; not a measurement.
{"formula": "BaGe7N10", "space_group": "Pc", "property": "relaxed structure and formation energy", "method": {"name": "r²SCAN", "program": "dft", "known_error": "On compounds other than oxides and halides in our tests, it missed measured formation enthalpies by 0.06 eV per atom and volumes by 1.6% on average. Its competing phases and elements may have used any of our builds. Put on one zero, their energies agreed within 0.13 meV per atom in nine of ten, but about one magnetic run in fifty ended in another state."}, "notes": ["A learned potential took the relaxation's first steps, and DFT finished it. No distortion of lower symmetry was looked for, except any that an order of spins or orbitals brings, so the crystal may be unstable against one.", "The hull is built from a list of measured and predicted phases of these elements, in the same method. Most of those were relaxed by a learned potential and then loosely by DFT, which in a few left the potential's cell as it was.", "A label such as Ge1 counts that element's sites, in the structure's order.", "The formation energy is relative to bcc Ba, diamond Ge and N₂ molecules.", "Our list of phases has no other structure of this formula, so none was compared.", "The relaxed crystal is itself among the listed phases, one from the Materials Project.", "The gap in r²SCAN is typically 20 to 30% too narrow, by our tests."], "values": {"formation_energy_eV_per_atom": -0.29, "energy_above_hull_meV_per_atom": 29, "cohesive_energy_eV_per_atom": 4.57, "band_gap_eV": 2.88, "gap_is_direct": false, "least_direct_gap_eV": 3.02, "density_g_per_cm3": 5.21, "volume_Å3_per_atom": 13.9, "magnetic_order": "none", "dimensions_of_bonding": 3, "is_polar": true, "nearest_neighbours_Å": {"Ge–N": 1.78, "Ba–N": 2.84}, "neighbours": {"Ba": "13 N at 2.84 to 3.83 Å and 3 Ge (2 at 3.67 and 1 at 3.70 Å) [1 more N at 4.24 Å]", "Ge1, Ge2, Ge3, Ge4, Ge5, Ge6 and Ge7": "4 N at 1.78 to 1.90 Å [GeN₄, with angles of 88 to 130°]", "N1, N3, N4, N6 and N10": "3 Ge at 1.81 to 1.89 Å and 1 Ba at 3.25 to 3.60 Å", "N2 and N9": "2 Ge at 1.78 to 1.80 Å (130 to 139° apart) and 2 Ba (1 at 2.84 to 2.94 and 1 at 3.31 to 3.43 Å)", "N5": "3 Ge (1 at 1.82 and 2 at 1.83 Å)", "N7": "3 Ge (1 at 1.82, 1 at 1.88 and 1 at 1.90 Å) and 1 Ba at 3.12 Å", "N8": "3 Ge (1 at 1.82, 1 at 1.84 and 1 at 1.86 Å) and 1 Ba at 3.75 Å"}, "shortest_distances_of_other_pairs_Å": {"Ge–Ge": 2.71}, "lowest_mixture_of_other_formulas": [{"formula": "BaGe6N8", "space_group": "Imm2", "share_of_atoms": 0.833, "formation_energy_eV_per_atom": -0.357, "structure_is_by_analogy": true}, {"formula": "Ge3N4", "space_group": "P6_3/m", "share_of_atoms": 0.13, "formation_energy_eV_per_atom": -0.164, "structure_is_from": "the Materials Project"}, {"formula": "N2", "space_group": "Pa-3", "share_of_atoms": 0.037, "formation_energy_eV_per_atom": -0.016, "structure_is_from": "the Materials Project"}], "energy_above_that_mixture_meV_per_atom": 29}, "structure": {"cell": {"a": 7.249, "b": 7.067, "c": 10.167, "beta": 106.08}, "sites": [["Ba", "2a", 0.0003, 0.0757, 0], ["Ge", "2a", 0.1081, 0.3751, 0.3584], ["Ge", "2a", 0.2908, 0.362, 0.6745], ["Ge", "2a", 0.4154, 0.031, 0.3413], ["Ge", "2a", 0.4735, 0.37, 0.9805], ["Ge", "2a", 0.609, 0.0294, 0.6525], ["Ge", "2a", 0.6627, 0.3805, 0.2844], ["Ge", "2a", 0.849, 0.3922, 0.5951], ["N", "2a", 0.07, 0.3876, 0.5349], ["N", "2a", 0.1936, 0.1448, 0.332], ["N", "2a", 0.25, 0.4097, 0.844], ["N", "2a", 0.3866, 0.1245, 0.6882], ["N", "2a", 0.4596, 0.4621, 0.145], ["N", "2a", 0.5186, 0.1159, 0.9954], ["N", "2a", 0.6434, 0.1266, 0.3077], ["N", "2a", 0.6751, 0.498, 0.9444], ["N", "2a", 0.821, 0.158, 0.6555], ["N", "2a", 0.8787, 0.4156, 0.2258]], "relaxed_in": "r²SCAN", "before_relaxation": {"source": "a calculated one from the Materials Project", "space_group": "Pc", "cell": {"a": 7.318, "b": 7.147, "c": 10.271, "beta": 105.95}, "sites": [["Ba", "2a", 0, 0.0705, 0], ["Ge", "2a", 0.1088, 0.3748, 0.3584], ["Ge", "2a", 0.2917, 0.3619, 0.6746], ["Ge", "2a", 0.4141, 0.0314, 0.3408], ["Ge", "2a", 0.4741, 0.37, 0.9805], ["Ge", "2a", 0.6079, 0.0295, 0.6516], ["Ge", "2a", 0.6627, 0.3805, 0.2845], ["Ge", "2a", 0.8487, 0.3917, 0.5954], ["N", "2a", 0.0707, 0.3859, 0.5354], ["N", "2a", 0.1915, 0.1438, 0.3315], ["N", "2a", 0.2511, 0.4101, 0.8442], ["N", "2a", 0.3855, 0.1237, 0.6879], ["N", "2a", 0.4608, 0.4629, 0.1448], ["N", "2a", 0.5181, 0.1158, 0.9945], ["N", "2a", 0.6423, 0.1265, 0.3068], ["N", "2a", 0.676, 0.4978, 0.9446], ["N", "2a", 0.8201, 0.1571, 0.6542], ["N", "2a", 0.8792, 0.416, 0.2263]]}}, "notes_on_the_results": {"notes": ["Through its 13 N, Ba shares a face with 1 Ge, edges with 2 Ba and 13 Ge, and corners with 4 Ba and 6 Ge. Through its 4 N, each Ge shares a face with 0 to 1 Ba, edges with 0 to 3 Ba and 0 to 1 Ge, and corners with 0 to 3 Ba and 5 to 8 Ge (Ge–N–Ge 110 to 139°).", "No moments survive from a start with parallel spins.", "The band gap is indirect, from the zone-boundary point k = (0.5, 0.5, 0) to Γ. The least direct gap lies at Γ. Here k is in the reciprocal axes of the conventional cell."]}, "run_times": {"relaxation_and_ground_state": ["The learned potential PET-MAD, first guess at the structure, which DFT may not use (36 atoms): 31 s on 4 vCPUs (AMD EPYC).", "r²SCAN single point (36 atoms, 24 k-points, spin-polarised): 17 s on 16 vCPUs (AMD EPYC).", "r²SCAN single point (36 atoms, 80 k-points): 1.7 min on 4 vCPUs (Intel Xeon 6975P-C).", "r²SCAN relaxation (36 atoms, 24 k-points, 7 steps): 4 s on one H100 GPU.", "r²SCAN single point with band energies, 2 runs (36 atoms, 24 k-points): 51 s (bands at 20 k-points) and 2.3 min (bands at 56 k-points) on 4 vCPUs (Intel Xeon 6975P-C).", "Together these used 26 vCPU-minutes and 4 s of an H100."]}}